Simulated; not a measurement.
{"formula": "Rh2AgSn", "space_group": "Fm-3m", "property": "Mössbauer parameters", "of": {"nucleus": "119Sn"}, "method": {"name": "r²SCAN", "program": "dft", "known_error": "In our tests its isomer shifts missed 27 measured ones by 0.12 mm/s on average, and its splittings were typically a quarter off, and too large for tin(II)."}, "notes": ["The parameters are for atoms at rest. Velocities are for the γ ray of 23.87 keV.", "The isomer shift is against CaSnO₃ or SnO₂, from the density at the nucleus by a straight line that is fitted to the measured shifts of 27 sites. How well it ranks similar crystals hasn't been tested.", "The values leave out spin–orbit coupling."], "structure": {"cell": {"a": 6.331}, "sites": [["Rh", "8c", 0.25, 0.25, 0.25], ["Ag", "4a", 0, 0, 0], ["Sn", "4b", 0.5, 0.5, 0.5]], "relaxed_in": "r²SCAN", "starting_structure": "a calculated one from the Alexandria database"}, "values": {"sites": {"Sn": {"isomer_shift_mm_per_s": 1.39, "quadrupole_splitting_mm_per_s": 0}}}, "ground_state": {"method": "r²SCAN", "program": "dft", "energy_above_hull_meV_per_atom": 28, "magnetic_order": "none"}, "notes_on_the_results": {"notes": ["By Löwdin's projections, Sn's valence shell holds 1.34 s and 2.73 p electrons. These counts move charge from anions to cations, so they compare only between sites with like neighbours, and to about 0.03 electron. In a few test crystals an s electron was worth about +3.6 mm/s of shift, and a p electron −0.4."]}, "run_times": {"this_property": ["r²SCAN single point with electric field gradients, 2 runs (4 atoms): 15 s (18×18×18 k-mesh) and 28 s (25×25×25 k-mesh) on 4 vCPUs (AMD EPYC).", "r²SCAN single point (4 atoms, 15×15×15 k-mesh): 12 s on 4 vCPUs (AMD EPYC).", "Together these used 3.7 vCPU-minutes."]}}